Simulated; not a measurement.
{"material": "amorphous Hf₀.₉Si₀.₁O₁.₇₁N₀.₁₉ on GaN", "family": "amorphous insulators on GaN and silicon carbide", "design": {"channel": "GaN", "host": "Hf", "guest": "Si", "share": 0.1, "nitrogen": 0.1}, "what": "one cell of amorphous Hf₀.₉Si₀.₁O₁.₇₁N₀.₁₉", "formula": "Hf32N6O61Si3", "method": "Quenched from the melt with the learned potential PET-MAD, which also gave the vibrations, and relaxed with its cell in r²SCAN (our DFT code). The gap with vibrations is from one snapshot, so its difference from the gap at rest is noisy. A gap is at Γ. It passes over one filled level for every 20 anions, and up to as many empty ones that are spread over fewer than ten atoms. The optical permittivity is from r²SCAN in VASP.", "check_against_measurements": {"summary": "Barriers for holes were compared with 18 photoemission values from three groups, mostly of simple oxides on GaN. A change of insulator within one group's values was 0.63 eV off, against 1.03 eV for predicting no change, but among the metal oxides alone it was hardly better than predicting no change. Barriers for electrons failed the same check (1.6 eV off, no better than no change), and oxynitrides, the interface's own dipole and the other properties are unchecked.", "properties": {"barrier for holes": {"bar": "missed, with an error in a change of 0.63 eV, where 0.5 was allowed and predicting no change gives 1.03", "least_change_taken_as_resolved": "0.65 eV"}}, "failed": {"barrier for electrons": "an error in a change of 1.63 eV, against a bar of 0.50 and 1.60 for predicting no change"}}, "known_limit": "Against 12 measured cases on GaN and SiC, ten of this method's conduction edges were within about 0.8 eV, as often high as low. MgO's was about 3 eV too low, and that of an oxide of Al and Ti 1.5 eV too high. So a change in the barrier for electrons between insulators was no better than predicting none.", "caveats": ["By our own rule, a cell is partly crystallised if its cations' strongest Bragg peak is over half a perfect crystal's. Glassy ones have 0.15 to 0.4 of it, and some lie between.", "The hybrid's gaps of these glasses can miss those of real films by about 2 eV either way. Silica's is 9.9 eV against a measured 8.9 (Afanas'ev and Stesmans, 2000), and MgO's barriers on GaN are 2.3 eV for holes and 0.1 for electrons, against a measured 1.2 and 2.8 (Supardan and colleagues, 2019)."], "quench_ps": 14.4, "partly_crystallised": false, "density_g_cm3": 8.262, "optical_permittivity_zz": 4.051, "gap_ev": {"r2scan": 4.01, "hse06": 4.962, "dielectric_dependent_pbe0": 5.683, "dielectric_dependent_pbe0_with_vibrations": 5.512}, "cations": {"Hf": {"anions_around": 6.188, "median_bond_angstrom": 2.104}, "Si": {"anions_around": 4.0, "median_bond_angstrom": 1.631}}, "largest_force_left_ev_angstrom": 0.037, "structure_from_learned_potential": {"lattice_angstrom": [[11.137, 0.0, 0.0], [0.0, 11.137, 0.0], [0.0, 0.0, 11.137]], "sites_fractional": [["O", 0.9603, 0.6051, 0.4163], ["O", 0.2473, 0.0422, 0.2741], ["O", 0.0177, 0.8339, 0.2352], ["O", 0.1698, 0.6904, 0.3339], ["Hf", 0.0217, 0.0697, 0.0079], ["Hf", 0.5738, 0.5638, 0.5818], ["N", 0.985, 0.7496, 0.6098], ["Hf", 0.5023, 0.2216, 0.537], ["O", 0.2993, 0.9142, 0.8082], ["O", 0.3452, 0.852, 0.0777], ["Hf", 0.524, 0.8919, 0.4628], ["O", 0.2159, 0.4476, 0.9599], ["Hf", 0.0145, 0.144, 0.6895], ["O", 0.8108, 0.398, 0.5295], ["O", 0.206, 0.3893, 0.2388], ["Hf", 0.224, 0.5326, 0.1205], ["Hf", 0.9292, 0.8725, 0.7594], ["Hf", 0.0178, 0.7845, 0.432], ["O", 0.3794, 0.8151, 0.319], ["Hf", 0.6608, 0.8388, 0.8789], ["O", 0.3259, 0.2605, 0.4635], ["Si", 0.9219, 0.3207, 0.47], ["O", 0.1544, 0.1358, 0.5668], ["Hf", 0.3565, 0.5227, 0.8325], ["O", 0.4742, 0.0308, 0.1714], ["O", 0.5552, 0.6775, 0.1532], ["O", 0.8825, 0.1932, 0.9864], ["O", 0.8134, 0.7255, 0.212], ["N", 0.4161, 0.269, 0.1616], ["N", 0.0359, 0.0315, 0.8351], ["Si", 0.5508, 0.5953, 0.0377], ["N", 0.7195, 0.5137, 0.7097], ["O", 0.1625, 0.7073, 0.0811], ["Hf", 0.3715, 0.7774, 0.6861], ["N", 0.6815, 0.2668, 0.872], ["O", 0.2417, 0.6975, 0.5807], ["O", 0.1554, 0.2597, 0.7565], ["O", 0.9005, 0.6888, 0.9754], ["O", 0.7118, 0.6502, 0.5114], ["N", 0.0463, 0.3832, 0.5314], ["Hf", 0.3221, 0.1196, 0.1269], ["Hf", 0.3766, 0.3884, 0.3233], ["Hf", 0.2122, 0.8301, 0.9446], ["Hf", 0.5034, 0.8442, 0.1709], ["O", 0.5413, 0.2962, 0.3685], ["O", 0.5199, 0.8567, 0.768], ["O", 0.2683, 0.6875, 0.8236], ["Hf", 0.3332, 0.6481, 0.4159], ["O", 0.0443, 0.5305, 0.1747], ["Hf", 0.5436, 0.3034, 0.0015], ["Hf", 0.4372, 0.0309, 0.8035], ["O", 0.3648, 0.929, 0.571], ["O", 0.6749, 0.1809, 0.5761], ["O", 0.9579, 0.5572, 0.7439], ["O", 0.8732, 0.9018, 0.4077], ["O", 0.1428, 0.9483, 0.0684], ["O", 0.5984, 0.4589, 0.052], ["O", 0.156, 0.906, 0.4239], ["Hf", 0.8126, 0.5815, 0.8597], ["Hf", 0.9661, 0.6855, 0.1343], ["O", 0.1564, 0.1925, 0.0411], ["O", 0.4681, 0.0686, 0.4183], ["O", 0.4655, 0.5156, 0.44], ["Hf", 0.7957, 0.8948, 0.2407], ["O", 0.6551, 0.9405, 0.5618], ["O", 0.6628, 0.8965, 0.0707], ["O", 0.356, 0.5583, 0.2438], ["O", 0.9114, 0.1831, 0.5139], ["Hf", 0.0752, 0.471, 0.3522], ["Si", 0.8307, 0.2961, 0.8971], ["O", 0.4656, 0.6124, 0.7232], ["O", 0.8731, 0.0013, 0.1079], ["O", 0.4135, 0.3521, 0.8752], ["O", 0.8574, 0.4288, 0.9432], ["O", 0.9426, 0.3482, 0.3299], ["O", 0.3609, 0.1296, 0.9408], ["Hf", 0.8579, 0.5833, 0.5776], ["O", 0.7246, 0.0778, 0.328], ["O", 0.5437, 0.3763, 0.6214], ["Hf", 0.571, 0.1531, 0.2659], ["O", 0.2428, 0.48, 0.4473], ["Hf", 0.2665, 0.0439, 0.4634], ["O", 0.4183, 0.152, 0.6791], ["O", 0.6385, 0.6589, 0.9351], ["O", 0.4736, 0.7279, 0.5298], ["O", 0.7835, 0.7567, 0.7716], ["O", 0.0706, 0.7813, 0.8343], ["Hf", 0.1094, 0.6499, 0.7098], ["Hf", 0.2425, 0.2764, 0.906], ["Hf", 0.2031, 0.855, 0.2334], ["Hf", 0.2057, 0.3443, 0.5865], ["O", 0.6197, 0.8685, 0.3112], ["Hf", 0.7129, 0.3322, 0.6842], ["O", 0.8871, 0.2685, 0.7593], ["O", 0.2297, 0.4828, 0.707], ["O", 0.4092, 0.5859, 0.9962], ["O", 0.8019, 0.9575, 0.8713], ["O", 0.6514, 0.1945, 0.1078], ["Hf", 0.7871, 0.0434, 0.4998], ["O", 0.5834, 0.0257, 0.9032], ["Hf", 0.7326, 0.0711, 0.9999], ["O", 0.9091, 0.9998, 0.6349]]}, "structure_after_r2scan": {"lattice_angstrom": [[11.166, 0.116, 0.008], [0.116, 11.217, -0.047], [0.008, -0.047, 11.004]], "sites_fractional": [["O", 0.9656, 0.6061, 0.4134], ["O", 0.248, 0.0441, 0.2759], ["O", 0.019, 0.8364, 0.2344], ["O", 0.1741, 0.6968, 0.3308], ["Hf", 0.0215, 0.0727, 0.0114], ["Hf", 0.575, 0.5632, 0.5809], ["N", 0.9826, 0.7468, 0.609], ["Hf", 0.5025, 0.2228, 0.5398], ["O", 0.2996, 0.9106, 0.8098], ["O", 0.3436, 0.8481, 0.0802], ["Hf", 0.5266, 0.8905, 0.4676], ["O", 0.2177, 0.449, 0.9599], ["Hf", 0.0155, 0.1431, 0.6902], ["O", 0.811, 0.3976, 0.5267], ["O", 0.2079, 0.3907, 0.2354], ["Hf", 0.2251, 0.536, 0.1201], ["Hf", 0.9277, 0.8716, 0.7581], ["Hf", 0.0208, 0.7855, 0.4312], ["O", 0.3813, 0.8176, 0.3226], ["Hf", 0.661, 0.8373, 0.8778], ["O", 0.3265, 0.2643, 0.4644], ["Si", 0.9213, 0.3178, 0.4673], ["O", 0.1563, 0.1369, 0.5675], ["Hf", 0.357, 0.5198, 0.8325], ["O", 0.471, 0.0306, 0.1706], ["O", 0.5553, 0.6787, 0.1562], ["O", 0.8809, 0.1945, 0.9897], ["O", 0.8156, 0.7292, 0.2119], ["N", 0.4152, 0.2686, 0.1591], ["N", 0.0358, 0.031, 0.8374], ["Si", 0.5527, 0.5957, 0.0395], ["N", 0.7207, 0.514, 0.7081], ["O", 0.1608, 0.7073, 0.077], ["Hf", 0.3709, 0.7738, 0.6895], ["N", 0.6835, 0.2677, 0.8733], ["O", 0.2409, 0.6995, 0.5809], ["O", 0.1515, 0.2624, 0.7583], ["O", 0.9014, 0.6919, 0.9735], ["O", 0.7109, 0.6483, 0.5076], ["N", 0.045, 0.3792, 0.5281], ["Hf", 0.3197, 0.1216, 0.1262], ["Hf", 0.3764, 0.3885, 0.3245], ["Hf", 0.2099, 0.8314, 0.9442], ["Hf", 0.5028, 0.8452, 0.1722], ["O", 0.5398, 0.293, 0.3689], ["O", 0.5187, 0.8516, 0.7691], ["O", 0.2683, 0.6848, 0.8264], ["Hf", 0.3332, 0.6484, 0.4158], ["O", 0.0458, 0.5332, 0.1735], ["Hf", 0.5442, 0.3067, 0.0041], ["Hf", 0.4345, 0.028, 0.7995], ["O", 0.3676, 0.9293, 0.5773], ["O", 0.6746, 0.1807, 0.5781], ["O", 0.9592, 0.557, 0.7427], ["O", 0.8731, 0.9009, 0.4077], ["O", 0.1429, 0.9506, 0.0706], ["O", 0.6004, 0.4593, 0.0566], ["O", 0.1561, 0.9087, 0.4275], ["Hf", 0.8146, 0.5816, 0.8595], ["Hf", 0.9687, 0.6886, 0.1336], ["O", 0.1538, 0.1958, 0.042], ["O", 0.4695, 0.067, 0.4224], ["O", 0.463, 0.5138, 0.442], ["Hf", 0.7953, 0.8979, 0.2383], ["O", 0.6576, 0.9416, 0.565], ["O", 0.6606, 0.898, 0.0678], ["O", 0.3571, 0.557, 0.2436], ["O", 0.9106, 0.1821, 0.513], ["Hf", 0.0728, 0.465, 0.3483], ["Si", 0.8312, 0.2977, 0.8998], ["O", 0.4653, 0.6086, 0.7243], ["O", 0.8712, 0.0002, 0.1027], ["O", 0.4132, 0.3488, 0.877], ["O", 0.8581, 0.4298, 0.9446], ["O", 0.9425, 0.344, 0.3253], ["O", 0.3541, 0.1246, 0.9382], ["Hf", 0.8582, 0.5849, 0.5751], ["O", 0.7254, 0.0765, 0.3274], ["O", 0.5447, 0.3773, 0.6232], ["Hf", 0.5695, 0.1491, 0.266], ["O", 0.2381, 0.4824, 0.4472], ["Hf", 0.2684, 0.0418, 0.4658], ["O", 0.4149, 0.1542, 0.6798], ["O", 0.6397, 0.6582, 0.9365], ["O", 0.4742, 0.7265, 0.5307], ["O", 0.7842, 0.7533, 0.7693], ["O", 0.0704, 0.7826, 0.832], ["Hf", 0.1095, 0.6486, 0.7106], ["Hf", 0.2409, 0.2769, 0.9074], ["Hf", 0.2048, 0.8593, 0.2345], ["Hf", 0.2038, 0.3438, 0.5871], ["O", 0.6197, 0.872, 0.3121], ["Hf", 0.7145, 0.3333, 0.6838], ["O", 0.8883, 0.2682, 0.7604], ["O", 0.2284, 0.483, 0.7072], ["O", 0.4122, 0.584, 0.9964], ["O", 0.7976, 0.9556, 0.8651], ["O", 0.6482, 0.1904, 0.1074], ["Hf", 0.7881, 0.0429, 0.5012], ["O", 0.5823, 0.0283, 0.896], ["Hf", 0.7321, 0.0735, 0.9922], ["O", 0.9127, 0.9997, 0.634]]}, "run_times": ["r²SCAN and HSE06 on the channel's crystal in our DFT code (4 atoms): 11 s on 16 vCPUs (Intel Xeon).", "melt, quench and vibrations of the glass with PET-MAD, 6 runs (102 atoms): 1,376 to 2,090 s each on 4 vCPUs (AMD EPYC).", "r²SCAN relaxation of the glass in our DFT code, 6 runs (102 atoms): 232 to 1,057 s each on 16 vCPUs (Intel Xeon).", "levels of the glass in our DFT code, once with HSE06 and twice with dielectric-dependent PBE0, 6 runs (102 atoms): 679 to 947 s each on 16 vCPUs (Intel Xeon).", "melt and quench of the insulator on the channel with PET-MAD, 10 runs (284 atoms): 782 to 2,667 s each on 16 vCPUs (AMD EPYC, Intel Xeon).", "r²SCAN relaxation of the stack in our DFT code, 10 runs (374 atoms): 452 to 1,276 s each on 16 vCPUs (Intel Xeon)."]}